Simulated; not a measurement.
{"formula": "VMo5", "space_group": "Cmmm", "property": "relaxed structure and formation energy", "method": {"name": "r²SCAN", "program": "dft", "known_error": "On alloys and other crystals with few anions or none in our tests, it missed measured formation enthalpies by 0.05 eV per atom and volumes by 1.5% on average. Its competing phases and elements may have used one too. Put on one zero, their energies agreed within 0.13 meV per atom in nine of ten, but about one magnetic run in fifty ended in another state."}, "notes": ["A learned potential took the relaxation's first steps, and DFT finished it. No distortion of lower symmetry was looked for, except any that an order of spins or orbitals brings, so the crystal may be unstable against one.", "The hull is built from a list of measured and predicted phases of these elements, in the same method. Most of those were relaxed by a learned potential and then loosely by DFT, which in a few left the potential's cell as it was.", "In our tests the cohesive energies of 22 transition metals missed by 0.4 eV per atom on average, and a compound carries its elements' errors in proportion.", "The states at the Fermi level are averaged over about 0.1 eV.", "A label such as Mo1 counts that element's sites, in the structure's order.", "The formation energy is relative to bcc V and bcc Mo.", "Our list of phases has no other structure of this formula, so none was compared."], "values": {"formation_energy_eV_per_atom": -0.078, "energy_above_hull_meV_per_atom": 0, "cohesive_energy_eV_per_atom": 5.55, "band_gap_eV": 0.0, "states_at_fermi_level_per_eV_per_atom": 0.48, "unenhanced_sommerfeld_coefficient_mJ_per_K2_per_mol_of_atoms": 1.14, "density_g_per_cm3": 9.65, "volume_Å3_per_atom": 15.22, "magnetic_order": "none", "dimensions_of_bonding": 3, "is_polar": false, "nearest_neighbours_Å": {"Mo–Mo": 2.7, "V–Mo": 2.7}, "neighbours": {"V": "14 Mo (4 at 2.70, 4 at 2.71 and 6 at 3.12 Å)", "Mo1": "10 Mo (8 at 2.70 and 2 at 3.13 Å) and 4 V at 3.12 Å", "Mo2": "11 Mo (4 at 2.70, 2 at 2.71 and 5 at 3.12 Å) and 3 V (2 at 2.71 and 1 at 3.12 Å)", "Mo3": "2 V at 2.70 Å and 12 Mo (6 at 2.70 to 2.72 and 6 at 3.10 to 3.13 Å)"}, "lowest_mixture_of_other_formulas": [{"formula": "VMo4", "space_group": "R-3m", "share_of_atoms": 0.5, "formation_energy_eV_per_atom": -0.089, "structure_is_by_analogy": true}, {"formula": "V2Mo13", "space_group": "P-1", "share_of_atoms": 0.5, "formation_energy_eV_per_atom": -0.063, "structure_is_from": "OQMD"}], "energy_above_that_mixture_meV_per_atom": -2}, "structure": {"cell": {"a": 4.418, "b": 9.369, "c": 4.413}, "sites": [["V", "2a", 0, 0, 0], ["Mo", "2c", 0.5, 0, 0.5], ["Mo", "4i", 0, 0.3333, 0], ["Mo", "4j", 0, 0.1654, 0.5]], "relaxed_in": "r²SCAN", "before_relaxation": {"source": "a calculated one from the Alexandria database", "space_group": "Cmmm", "cell": {"a": 4.44, "b": 9.402, "c": 4.44}, "sites": [["V", "2a", 0, 0, 0], ["Mo", "2c", 0.5, 0, 0.5], ["Mo", "4i", 0, 0.3334, 0], ["Mo", "4j", 0, 0.1653, 0.5]]}}, "notes_on_the_results": {"notes": ["The relaxed crystal is itself among the listed phases, one from Alexandria.", "No lower state came from starting with parallel or opposed spins."]}, "run_times": {"relaxation_and_ground_state": ["The learned potential PET-OMat, first guess at the structure, which DFT may not use (6 atoms): 6 s on 4 vCPUs (Intel Xeon).", "r²SCAN single point, 11 runs: from 4 s (6 atoms, 360 k-points, light settings) to 21 s (12 atoms, 180 k-points, spin-polarised, light settings) on 4 vCPUs (AMD EPYC), summing to 1.8 min.", "r²SCAN single point, 2 runs (12 atoms, 192 k-points, spin-polarised, light settings): 10 s each on 16 vCPUs (AMD EPYC).", "r²SCAN relaxation (6 atoms, 432 k-points, 5 steps): 12 s on 4 vCPUs (AMD EPYC).", "r²SCAN relaxation (6 atoms, 972 k-points, 4 steps): 8 s on 16 vCPUs (AMD EPYC).", "r²SCAN single point with band energies (6 atoms, 504 k-points, bands at 370 k-points): 5 s on 16 vCPUs (AMD EPYC).", "Together these used 17 vCPU-minutes."]}}